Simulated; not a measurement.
{"formula": "PdCu14As", "space_group": "Amm2", "property": "Bader charges", "method": {"name": "r²SCAN, with Bader's analysis of the density", "program": "our DFT code", "known_error": "In our tests on over 100 crystals, our DFT code's and VASP's mean charges of an element differed by 0.01 e in the median, and by about 0.3 e at most, in perchlorates, where our DFT code's match a calculation with all the electrons."}, "notes": ["Sites are numbered by element in the order of the structure's list, and are given only where an element's atoms differ by 0.05 e or more.", "A Bader charge is not an oxidation state: in a salt it's usually smaller, and in an alloy it also counts how the atoms share the space.", "Our own script averages the atoms' charges, and gives any maximum of the density on a bond between two like atoms of a non-metal or metalloid to those atoms.", "Electrons between the atoms, as in an electride, count as an atom's unless the density has a maximum there."], "values": {"mean_charges_e": {"Pd": -0.35, "Cu": 0.04, "As": -0.25}, "charges_of_unlike_sites_e": {"Cu1": 0.02, "Cu2": 0.0, "Cu3": 0.03, "Cu4": 0.02, "Cu5": 0.12, "Cu6": 0.01, "Cu7": 0.05}, "mean_basin_volumes_Å3": {"Pd": 15.1, "Cu": 11.5, "As": 15.4}}, "structure": {"cell": {"a": 8.405, "b": 5.108, "c": 8.942}, "sites": [["Pd", "2a", 0, 0, 0], ["Cu", "2b", 0.5, 0, 0.1737], ["Cu", "2b", 0.5, 0, 0.6723], ["Cu", "4c", 0.2526, 0, 0.336], ["Cu", "4c", 0.2583, 0, 0.836], ["Cu", "4d", 0, 0.249, 0.7497], ["Cu", "4e", 0.5, 0.2481, 0.4222], ["Cu", "8f", 0.259, 0.2497, 0.0895], ["As", "2a", 0, 0, 0.4994]], "relaxed_in": "r²SCAN", "starting_structure": "a calculated one from the Alexandria database"}, "ground_state": {"method": "r²SCAN", "program": "our DFT code", "energy_above_hull_meV_per_atom": 43, "magnetic_order": "none"}, "run_times": {"this_property": ["Our DFT code, r²SCAN single point with Bader charges (16 atoms, 1,080 k-points): 3.5 min on 16 vCPUs (Intel Xeon)."]}}